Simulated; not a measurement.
{"formula": "PrZn11", "space_group": "I4_1/amd", "property": "orbital make-up of the electronic states", "method": {"name": "r²SCAN, with Löwdin's projections of the states", "program": "our DFT code", "known_error": "In our tests on 61 crystals, our DFT code and VASP agreed within 0.05 eV on a centre and 1 point on a share nine times in ten, but another choice of orbitals often changes a share by 10 to 60% of itself, and typically moves a centre by 0.1 eV, or by 0.3 for an early metal's d and 0.7 for a metal's p."}, "notes": ["Our DFT code projects the states on free atoms' orbitals, made orthogonal by Löwdin's method, and our own script averages over energy, so counts and shares are approximate.", "A shell's centre is the mean energy of the middle 80% of its filled states, over all its element's atoms, and its marks are the means around their 10% and 90% points. Its count includes its share of the bonds, so a formally empty shell has one too.", "In our tests against measurement (in arXiv:1505.05245 and arXiv:2007.11150), r²SCAN put the d states of Zn and Cd 1.6 to 3.2 eV too high.", "Energies are from the Fermi level, and states are counted down to −17 eV. A shell may have gaps between its marks, so its centre is a mean and needn't be a level. Weight in a distant band can pull a mark far out, and the centre too.", "Densities of states are of both spins, and are converged to about 5%, except beside narrow peaks and in dips. Those at the Fermi level are averaged over about 0.1 eV, so beside a steep edge they take in its tail.", "The d shell of Pr is wide enough to take in part of the neighbours' states, so its weight in the filled states and at the Fermi level can be too high.", "The remaining notes are on the crystal's structure and ground state.", "Pr is calculated as trivalent, with its 4f electrons held in the core, so their moment and levels are left out. Its PAW file is pslibrary's, regenerated with an added f projector that was set by agreement with VASP."], "caution": "Some of these results are doubtful; see the notes after them.", "structure": {"origin_choice": 2, "cell": {"a": 10.509, "c": 6.762}, "sites": [["Pr", "4a", 0, 0.75, 0.125], ["Zn", "4b", 0, 0.25, 0.375], ["Zn", "8d", 0, 0, 0.5], ["Zn", "32i", 0.1226, 0.0442, 0.1791]], "relaxed_in": "r²SCAN", "starting_structure": "a calculated one from the Materials Project"}, "values": {"filled_shells": {"Pr 5d": {"electrons_per_atom": 3.3, "centre_eV": -2.44, "lower_mark_eV": -6.8, "upper_mark_eV": -0.5}, "Zn 3d": {"electrons_per_atom": 10.0, "centre_eV": -8.01, "lower_mark_eV": -8.7, "upper_mark_eV": -7.4}}, "states_at_the_fermi_level_per_eV_per_atom": 0.23, "mean_states_per_eV_per_atom_in_ranges_from_the_fermi_level": {"−1.5 to 0 eV": 0.25, "−0.3 to 0 eV": 0.2, "0 to 0.3 eV": 0.24, "0 to 1.5 eV": 0.27}, "shares_at_the_fermi_level_percent": {"Pr 5d": 28, "Zn 3d": 2, "the rest": 69}, "states_at_the_fermi_level_per_eV_per_atom_of_its_element": {"Pr 5d": 0.77, "Zn 3d": 0.006}}, "ground_state": {"method": "r²SCAN", "program": "our DFT code", "energy_above_hull_meV_per_atom": 0, "magnetic_order_without_4f_moments": "none"}, "notes_on_the_results": {"notes": ["Within 1.5 eV of the Fermi level the density of states, per eV and atom and averaged over about 0.1 eV, is highest (0.49) at the lower end of that range. Within 1.5 eV of the Fermi level it is lowest (0.16) at −0.55 eV.", "The rest of the states lies in shells that aren't named, such as most elements' outer s, or in no orbital, as between the atoms. At the Fermi level it is so large that the named shells are a poor description. Most metals' empty p shells aren't projected on, so their neighbours' counts and shares take in part of that weight.", "The remaining notes are on the crystal's structure and ground state.", "Learned potentials relaxed some other structures of this formula and put them higher, and DFT didn't calculate them, so one may still be lower."]}, "run_times": {"this_property": ["Our DFT code, r²SCAN single point with density of states (24 atoms, 6×6×6 k-mesh, 12×12×12 k-mesh for the density of states): 73 s on 16 vCPUs (AMD EPYC)."]}}